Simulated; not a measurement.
{"formula": "Cs3KAs2O5", "space_group": "Cm", "property": "spin–orbit splittings at the band edges", "method": {"name": "r²SCAN with spin–orbit coupling", "program": "dft", "known_error": "In our tests on 11 semiconductors with no atom heavier than tellurium, r²SCAN's split-off energies were typically 5% under the measured ones (in Carrier and Wei, arXiv:cond-mat/0403409), while its gaps are usually too narrow, and its spin splittings have had only one test against measurement (Sakano et al., arXiv:1205.3005)."}, "notes": ["The bands, and so the gap, were made self-consistent with spin–orbit coupling, with no atom moved.", "The remaining notes are on the crystal's structure and ground state.", "The gap in r²SCAN is typically 20 to 30% too narrow, by our tests."], "values": {"r²SCAN_gap_without_the_coupling_eV": 3.03, "r²SCAN_gap_with_the_coupling_eV": 3.03, "valence_top_at": "Γ", "conduction_bottom_at": "Γ", "valence_spin_splitting_meV": 0, "valence_spin_splitting_coefficient_α_eV_Å": "under 0.05", "conduction_spin_splitting_meV": 0, "conduction_spin_splitting_coefficient_α_eV_Å": "under 0.05"}, "structure": {"cell": {"a": 10.761, "b": 6.5, "c": 7.704, "beta": 98.03}, "sites": [["Cs", "2a", 0, 0, 0], ["Cs", "2a", 0.3171, 0, 0.337], ["Cs", "2a", 0.6535, 0, 0.6591], ["K", "2a", 0.3338, 0, 0.837], ["As", "2a", 0.6921, 0, 0.1379], ["As", "2a", 0.9516, 0, 0.5079], ["O", "2a", 0.8, 0, 0.3491], ["O", "4b", 0.2434, 0.29, 0.0292], ["O", "4b", 0.4222, 0.2909, 0.6346]], "relaxed_in": "r²SCAN", "starting_structure": "a calculated one from the Open Quantum Materials Database"}, "ground_state": {"method": "r²SCAN", "program": "dft", "energy_above_hull_meV_per_atom": 57, "magnetic_order": "none"}, "notes_on_the_results": {"notes": ["Without the coupling, neither edge is a threefold level that lies clear of the other bands, so no split-off energy is given.", "Spins at the valence edge: the band's two branches lie within 1 meV of each other. Near Γ they have no splitting that is linear in k, or one with a coefficient under 0.05 eV Å. The fit gives about 0.012, which is too small to be resolved here.", "Spins at the conduction edge: the band's two branches lie within 1 meV of each other. Near Γ they have no splitting that is linear in k, or one with a coefficient under 0.05 eV Å. The fit gives about 0.015, which is too small to be resolved here."]}, "run_times": {"this_property": ["r²SCAN+SOC single point with band energies (11 atoms, 36 k-points, with a search for the band edges over many further k-points): 21 s on 16 vCPUs (AMD EPYC)."]}}